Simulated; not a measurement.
{"formula": "Ca3TeO6", "space_group": "P2_1/c", "property": "point defect", "of": {"defect": "Te on Ca's site", "site": ["Ca", "2a", 0, 0, 0]}, "method": {"name": "r²SCAN supercell at one k-point, searched from several starting structures in PBEsol, corrected for its size, and set against HSE06's band edges", "program": "VASP 6.6.1, with our DFT code for the band edges and the permittivity, and pydefect 0.10.1 for the correction", "known_error": "This sort of defect wasn't checked systematically, but donors' levels deeper than 0.1 eV were 0.4 eV from measured ones on average, and anion vacancies' 0.6 eV; formation energies were 0.5 eV off for Schottky and Frenkel pairs, nearly all in halides, and a like calculation of neutral oxygen vacancies was 0.8 eV off."}, "notes": ["The remaining notes are on the crystal's structure and ground state.", "The gap in r²SCAN is typically 20 to 30% too narrow, by our tests."], "caution": "Some of these results are doubtful; see the notes after them.", "values": {"host_band_gap_eV": 5.45, "stable_charges": [4, 2, 0, -2], "further_charges_may_be_stable": true, "transition_levels": [{"charges": "+4/+2", "above_valence_band_eV": 1.74, "below_conduction_band_eV": 3.72}, {"charges": "+2/0", "above_valence_band_eV": 3.61, "below_conduction_band_eV": 1.84}, {"charges": "0/-2", "above_valence_band_eV": 3.83, "below_conduction_band_eV": 1.62}], "formation_energy_with_fermi_level_at_valence_band_top_eV": {"+4": -6.71, "+3": -4.67, "+2": -3.24, "+1": 0.46, "0": 3.99, "-1": 7.99, "-2": 11.65}, "formation_energy_with_fermi_level_in_mid_gap_eV": 2.21, "growth_for_these_energies": {"favours_the_defect": "most", "chemical_potentials_from_elements_at_0_K_eV": {"Te": 0.0, "Ca": -4.83}, "in_equilibrium_with": ["solid CaTeO₃"]}, "opposite_growth": {"chemical_potentials_from_elements_at_0_K_eV": {"Te": -3.56, "Ca": -5.34}, "in_equilibrium_with": ["O₂ gas at 1000 K and 1 bar", "solid CaO from the Materials Project"], "adds_to_formation_energy_eV": 3.06}, "capture_of_a_carrier": {"charge_before": 4, "captures": "electron", "zero_phonon_line_eV": 3.41, "relaxation_energy_eV": 1.02, "mean_phonon_energy_meV": 60, "huang_rhys_factor": 17.1, "classical_barrier_to_nonradiative_capture_eV": 1.39, "emission_peak_if_radiative_eV": 2.39, "emission_width_at_300_K_eV": 0.64}}, "structure": {"cell": {"a": 5.566, "b": 5.812, "c": 9.742, "beta": 124.55}, "sites": [["Ca", "2a", 0, 0, 0], ["Ca", "4e", 0.2288, 0.0549, 0.745], ["Te", "2d", 0.5, 0, 0.5], ["O", "4e", 0.1689, 0.1784, 0.4505], ["O", "4e", 0.26, 0.7258, 0.43], ["O", "4e", 0.3885, 0.0542, 0.2752]], "relaxed_in": "r²SCAN", "starting_structure": "a calculated one from the Materials Project"}, "ground_state": {"method": "r²SCAN", "program": "our DFT code", "energy_above_hull_meV_per_atom": 0, "magnetic_order": "none"}, "notes_on_the_results": {"notes": ["Charges from +4 to −4 were calculated, in a supercell of 80 atoms whose images lie 11.1 Å apart. There, at one mean-value k-point, away from Γ, VASP relaxed 36 defect structures with PBEsol, and then, with r²SCAN, the best at each charge that the defect held. A relaxation stops, often at its first step in the second functional, once it is predicted to gain under 4 meV more in the first or 8 meV in the second, and that gain is counted. One that runs out of steps may have up to 50 meV left. The size correction (after Kumagai and Oba) uses a static permittivity of 11.5 to 17.8 by axis. Of two sites it is on the one that is lowest at a charge of +4, by 1.60 eV in PBEsol. Its other charges were started only there, and on another site its levels may differ.", "Aligned by the mean electrostatic potential, HSE06's valence-band top lies 0.82 eV below r²SCAN's, and its conduction-band bottom 0.32 eV above r²SCAN's, whose gap is 4.31 eV with the supercell's settings. These values leave out spin–orbit coupling, which hardly changes the ground state's gap. Unless it is said below, a deep level stays put while those edges move, so its depth changes by that edge's shift.", "The level (+4/+2) takes more than one electron at once (negative U), and there the charge +3 lies 0.31 eV higher. The level (+2/0) takes more than one electron at once, but there the charge +1 lies 0.09 eV higher, so near that a negative U isn't shown. The level (0/−2) takes more than one electron at once (negative U), and there the charge −1 lies 0.17 eV higher.", "At a charge of +4, it has 6 O at 1.97 Å, where Ca had 6 O at 2.26 to 2.32 Å. At a charge of +2, it has 6 O at 2.16 to 2.25 Å, where Ca had 6 O at 2.26 to 2.32 Å. At a charge of 0, it has 6 O at 1.83 to 2.38 Å, where Ca had 6 O at 2.26 to 2.32 Å. At a charge of −2, it has 5 O at 1.85 to 2.34 Å, where Ca had 6 O at 2.26 to 2.32 Å (of which 1 O is now 2.74 Å away), and 2 O atoms have moved 0.8 to 1.0 Å off their sites. At a charge of −4, it has 4 O at 1.88 to 2.29 Å, where Ca had 6 O at 2.26 to 2.32 Å (of which 2 O are now 2.56 to 2.59 Å away), and 3 O atoms have moved 0.6 to 0.8 Å towards the defect's site.", "At a charge of +4 the defect can capture an electron from the conduction-band bottom, which frees 3.41 eV. The atoms then move, by 1.6 amu^½ Å in mass-weighted distance, and give 1.02 eV to phonons, so the emission peaks at 2.39 eV. Of that relaxation, 0.26 eV is the correction for the cell's size, mostly for the ions' polarisation beyond it. The motion and its forces are only those within the cell. By the forces that set off that motion, the phonons' mean energy is 60 meV, and so the Huang–Rhys factor is 17. That makes the band 0.58 eV wide at half its height in the cold, and 0.64 eV at 300 K. The two states' parabolas cross 1.4 eV up, which is the classical barrier to capture without light. Any error in HSE06's gap passes into these energies. This capture is at the level (+4/+3), 2.04 eV above the valence-band top and 3.41 eV below the conduction-band bottom. That isn't among the levels above, since the state at a charge of +3 misses being stable by 0.31 eV where it comes nearest. In that state, with one unpaired electron and 77% of the atoms' spin on one Te and six O, it has 6 O at 2.09 Å, where Ca had 6 O at 2.26 to 2.32 Å. Stiff modes rule the phonons' mean energy, so the Huang–Rhys factor is a lower bound. The electron is taken from its band's edge, though by this method it first traps itself in this crystal, by 1.00 eV, which would lower the zero-phonon line by as much. In our tests in GaN, this method's emission peaks were 0.15 to 0.9 eV too low.", "At a charge of −4, but for the move of the conduction-band bottom to HSE06's, electrons are bound hardly more deeply than in the perfect crystal, if at all, and may lie on the host. So that charge isn't counted. Whether a charge more negative than −2 is stable isn't known, since that turns on an energy that this method can't give.", "These numbers aren't settled, and are only for information. With the Fermi level at the valence-band top, the formation energy came out at 16.39 eV at a charge of −3 and 20.75 eV at −4. Counted from the valence-band top, the runs put the level (−2/−4) at 4.55 eV.", "O₂ is taken as no richer than at 1000 K and 1 bar, and all else is at 0 K. With the Fermi level less than 1.68 eV above the valence-band top its energy is below zero, so it would form until it had pushed the Fermi level back.", "The size correction reaches 2.4 eV, so the energy at a charge of +4 and +3 is less sure. Only the nearest neighbours are listed, so longer bonds may be left out. HSE06 often makes so wide a gap too narrow, by a few tenths of an eV or, in the widest, by over 2 eV, so levels may lie further from one edge or both than is given, and one just inside the true gap may be missed. The edges' error also passes into the formation energies of charged states, and of those with a shallow or localised carrier.", "Another form of this crystal is 2 meV per atom lower, so this one may be unstable to a distortion that this supercell can't hold."]}, "run_times": {"this_property": ["Our DFT code, r²SCAN single point (20 atoms, 36 k-points): 16 s on 4 vCPUs (AMD EPYC).", "Our DFT code, HSE06 single point with band energies (20 atoms, 24 k-points, bands at 5 k-points): 96 s on 16 vCPUs (AMD EPYC).", "Our DFT code, r²SCAN single point with band energies (20 atoms, 72 k-points, bands at 4 k-points): 18 s on 4 vCPUs (AMD EPYC).", "Our DFT code, r²SCAN DFPT Γ-point phonons, permittivity and Born charges with their ground state (20 atoms, 36 k-points, further k-points of its own for the field's response): 42 s on 16 vCPUs (AMD EPYC).", "pydefect, finite-size charge corrections, 41 runs: 2 to 5 s each on 4 vCPUs, summing to 1.8 min.", "Its runs, timed or not, include those on the perfect crystal, and any on an element, but not those behind its hull of competing phases."]}}